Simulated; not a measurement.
{"formula": "Cs2NaIrF6", "space_group": "R-3m", "property": "Bader charges", "method": {"name": "r²SCAN, with Bader's analysis of the density", "program": "our DFT code", "known_error": "In our tests on over 100 crystals, our DFT code's and VASP's mean charges of an element differed by 0.01 e in the median, and by about 0.3 e at most, in perchlorates, where our DFT code's match a calculation with all the electrons."}, "notes": ["Sites are numbered by element in the order of the structure's list, and are given only where an element's atoms differ by 0.05 e or more.", "A Bader charge is not an oxidation state: in a salt it's usually smaller, and in an alloy it also counts how the atoms share the space.", "Our own script averages the atoms' charges, and gives any maximum of the density on a bond between two like atoms of a non-metal or metalloid to those atoms.", "The values leave out spin–orbit coupling.", "The remaining notes are on the crystal's structure and ground state.", "In our tests on compounds of Rh, Ir, Pd, Pt or Au with oxygen or a halogen, the gap in r²SCAN was typically 30 to 50% narrower than HSE06's, which may itself be too wide.", "With spin–orbit coupling a gap in r²SCAN is usually too narrow, so it needn't be nearer the real one than the gap without."], "structure": {"cell": {"a": 6.271, "c": 30.773}, "sites": [["Cs", "6c", 0, 0, 0.1277], ["Cs", "6c", 0, 0, 0.2846], ["Na", "6c", 0, 0, 0.4045], ["Ir", "3a", 0, 0, 0], ["Ir", "3b", 0, 0, 0.5], ["F", "18h", 0.1465, 0.8535, 0.4595], ["F", "18h", 0.1539, 0.8461, 0.0369]], "relaxed_in": "r²SCAN", "starting_structure": "a calculated one from the Open Quantum Materials Database"}, "values": {"mean_charges_e": {"Cs": 0.93, "Na": 0.9, "Ir": 1.68, "F": -0.74}, "charges_of_unlike_sites_e": {"Ir1": 1.71, "Ir2": 1.65}, "mean_basin_volumes_Å3": {"Cs": 32.8, "Na": 7.7, "Ir": 13.6, "F": 14.6}}, "ground_state": {"method": "r²SCAN", "program": "our DFT code", "energy_above_hull_meV_per_atom": 0, "magnetic_order": "none"}, "run_times": {"this_property": ["Our DFT code, r²SCAN single point with Bader charges (20 atoms, 108 k-points): 27 s on 4 vCPUs (Intel Xeon)."]}}